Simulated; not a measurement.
{"formula": "Y3Co7Zn2", "space_group": "R-3m", "property": "electric field gradients and quadrupole couplings", "method": {"name": "r²SCAN", "program": "dft", "known_error": "In our tests on 74 crystals, none a known magnet or with a U, 83 quadrupole couplings lay typically 10% from the measured ones, but small ones can be far off, and in four salts with nearly degenerate d orbitals Fe's Mössbauer splittings were mostly 1.6 to 3 times too large."}, "notes": ["The gradients are for atoms at rest. Vzz is the tensor's principal value of largest size. A coupling is the size of eQVzz/h, for the isotope's tabulated quadrupole moment Q (Stone, IAEA, INDC(NDS)-0833, 2021). A site's number counts its element's sites in the structure's order.", "The gradients are those of the magnetic state, whose order, uneven filling of the orbitals or slight distortion can give a site a gradient or an asymmetry that the structure's symmetry forbids. Where it makes a site's atoms differ, the largest is given. An NQR line leaves out the hyperfine field of that order, which would split it.", "The remaining notes are on the crystal's structure and ground state.", "r²SCAN puts the magnetic metals Cr, Fe and Co too low in energy beside many of their compounds, so one that has been made can seem unstable, most of all where that element is among its competing phases.", "r²SCAN can give a metal moments that are too large, or that the real one lacks, and can choose the wrong order."], "caution": "Some of these results are doubtful; see the notes after them.", "structure": {"cell": {"a": 5.015, "c": 25.058}, "sites": [["Y", "3a", 0, 0, 0], ["Y", "6c", 0, 0, 0.14], ["Co", "3b", 0, 0, 0.5], ["Co", "18h", 0.168, 0.832, 0.2508], ["Zn", "6c", 0, 0, 0.3326]], "relaxed_in": "r²SCAN", "starting_structure": "a calculated one from the Alexandria database"}, "values": {"sites": {"Y1": {"Vzz_1e21_V_per_m2": 1.25, "asymmetry": 0.0}, "Y2": {"Vzz_1e21_V_per_m2": -2.21, "asymmetry": 0.0}, "Co1": {"Vzz_1e21_V_per_m2": -3.05, "asymmetry": 0.0, "Vzz_axis": "along c", "isotope": "59Co", "quadrupole_coupling_size_MHz": 31.0, "highest_NQR_line_MHz": 6.64}, "Co2": {"Vzz_1e21_V_per_m2": 1.64, "asymmetry": 0.78, "Vzz_axis": "at right angles to c", "isotope": "59Co", "quadrupole_coupling_size_MHz": 16.7, "highest_NQR_line_MHz": 3.34}, "Zn": {"Vzz_1e21_V_per_m2": -7.84, "asymmetry": 0.0, "isotope": "67Zn", "quadrupole_coupling_size_MHz": 23.1, "highest_NQR_line_MHz": 6.94}}}, "ground_state": {"method": "r²SCAN", "program": "dft", "energy_above_hull_meV_per_atom": 51, "magnetic_order": "ferromagnetic"}, "notes_on_the_results": {"notes": ["By Löwdin's projections, Co1's d orbitals hold 7.78 electrons, and dxy + dx²−y² − (dxz + dyz)/2 − dz² is +0.19, with z along the axis of Vzz; Co2's d orbitals hold 7.81 electrons, and dxy + dx²−y² − (dxz + dyz)/2 − dz² is −0.07, with z along the axis of Vzz. These counts move charge from anions to cations, so they compare only between sites with like neighbours, and to about 0.03 electron. A positive imbalance makes Vzz more positive, but uneven p orbitals, which aren't counted, often outweigh it.", "At Y1, Y2 and Zn, a coarser mesh of k-points may change the gradient by up to a quarter, or by 0.04 × 10²¹ V/m² where it is small."]}, "run_times": {"this_property": ["r²SCAN single point with electric field gradients, 2 runs (12 atoms, spin-polarised): 22 s (500 k-points) and 64 s (1,323 k-points) on 16 vCPUs (AMD EPYC).", "r²SCAN single point (12 atoms, 512 k-points, spin-polarised): 35 s on 16 vCPUs (AMD EPYC).", "Together these used 32 vCPU-minutes."]}}